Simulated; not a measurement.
{"formula": "CaHf(PO4)2", "space_group": "C2/m", "property": "dielectric response", "method": {"name": "r²SCAN perturbation theory, at 0 K", "program": "dft"}, "notes": ["The indices and the reflectance, at normal incidence, hold well below the gap and above the vibrations, and the polarisability is by Clausius and Mossotti's relation. A single permittivity is a mean over directions, and the single index and the reflectance follow from the mean electronic permittivity. The principal indices are listed lowest first, and the birefringence is their spread.", "Tensors have x along a and y in the plane of a and b, and a Born tensor is that of the atom at its site's listed position, with a row for each direction of the field. An element's sites are numbered in the structure's order.", "The listed frequencies are harmonic, at Γ and transverse, with each degenerate set given once. Stability away from Γ wasn't calculated.", "The values leave out spin–orbit coupling.", "The remaining notes are on the crystal's structure and ground state.", "The gap in r²SCAN is typically 20 to 30% too narrow, by our tests."], "caution": "Some of these results are doubtful; see the notes after them.", "structure": {"cell": {"a": 8.19, "b": 5.335, "c": 7.172, "beta": 89.69}, "sites": [["Ca", "2a", 0, 0, 0], ["Hf", "2c", 0, 0, 0.5], ["P", "4i", 0.3575, 0, 0.2641], ["O", "4i", 0.2396, 0, 0.4313], ["O", "4i", 0.2763, 0, 0.0777], ["O", "8j", 0.033, 0.2621, 0.7147]], "relaxed_in": "r²SCAN", "starting_structure": "a calculated one, made by putting other elements into a structure from the Materials Project or the Crystallography Open Database and relaxing it with the learned potential PET-OMat"}, "values": {"static_permittivity": null, "electronic_permittivity": 2.9, "ionic_permittivity": null, "refractive_index": 1.7, "principal_refractive_indices": [1.69, 1.697, 1.718], "birefringence": 0.028, "reflectance_below_the_gap": 0.067, "electronic_polarisability_Å3_per_formula_unit": 14.5, "static_permittivity_tensor": null, "electronic_permittivity_tensor": [[2.95, 0, -0.01], [0, 2.88, 0], [-0.01, 0, 2.86]], "born_charges_e": [{"site": "Ca", "mean": 2.54, "tensor": [[2.55, 0, -0.12], [0, 2.18, 0], [0.31, 0, 2.88]]}, {"site": "Hf", "mean": 5.12, "tensor": [[5.59, 0, 0.74], [0, 5.13, 0], [-0.8, 0, 4.64]]}, {"site": "P", "mean": 3.87, "tensor": [[3.91, 0, -0.47], [0, 4.21, 0], [0.34, 0, 3.49]]}, {"site": "O1", "mean": -1.99, "tensor": [[-3.16, 0, 1.09], [0, -1.16, 0], [0.96, 0, -1.65]]}, {"site": "O2", "mean": -1.65, "tensor": [[-1.74, 0, -0.33], [0, -1.23, 0], [-0.64, 0, -1.98]]}, {"site": "O3", "mean": -2.03, "tensor": [[-1.55, -0.9, -0.3], [-0.83, -2.74, -0.72], [-0.21, -0.47, -1.81]]}], "infrared_active_frequencies_cm-1": [39, 115, 130, 160, 193, 233, 241, 261, 329, 414, 436, 526, 564, 629, 921, 944, 1016, 1146], "permittivity_that_each_adds": null, "other_optical_frequencies_cm-1": [143, 161, 210, 227, 298, 368, 426, 473, 545, 569, 660, 943, 972, 1049, 1221], "highest_polar_longitudinal_frequency_cm-1": 1232}, "ground_state": {"method": "r²SCAN", "program": "dft", "energy_above_hull_meV_per_atom": 35, "magnetic_order": "none"}, "notes_on_the_results": {"notes": ["The static permittivity is too unsure to count as a result. It rests on a polar vibration so soft, at 39 cm⁻¹, that a small error in the forces would change it by more than a fifth. As calculated, the static permittivity would be 35.1 along b, and from 8.27 to 8.73 in the plane of a and c, with a mean of 17.4. The polar vibrations' mean frequency, weighted by what each adds and taken over inverse squares, is only roughly 50 cm⁻¹.", "The lowest optical vibration's kinetic energy is 52% Ca and 45% O, and the highest one's 57% O and 43% P.", "The structure's symmetry forbids piezoelectricity.", "The remaining notes are on the crystal's structure and ground state.", "The crystal lies 35 meV per atom above another structure of this formula, one built by analogy with a form of CaZrP₂O₈, in space group Pnma."], "on_the_method": {"known_error": "In our tests against measurements, in r²SCAN, electronic permittivities under 5, in transition metals' compounds, were typically 10% off (4 crystals)."}}, "run_times": {"this_property": ["r²SCAN DFPT Γ-point phonons, permittivity and Born charges with their ground state (12 atoms, 60 k-points, further k-points of its own for the field's response): 17 s on 16 vCPUs (AMD EPYC)."]}}